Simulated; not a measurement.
{"material": "Fd-3m LaNi₂(100) on Cmmm Nb₅B₆(010)", "family": "joints between two conductors", "design": {"substrate": "Nb5B6", "film": "LaNi2", "fit": 1}, "method": "One abrupt interface between two stoichiometric slabs in vacuum, at 0 K, with the film strained to the substrate. Indices are on the axes of each space group's standard setting. Each crystal was relaxed beforehand in r²SCAN+rVV10 in VASP. The learned potential PET-MAD ranked its faces and endings, and with D3 chose the arrangement, and but for magnetic metals and some other magnets set the film's thinning and inner displacements and each slab's far face, which DFT holds as they are. r²SCAN+rVV10 in our DFT code (PAW, 480 eV, dipole correction) relaxed up to 6 Å on each side of the interface, and the same atoms of each slab alone, for up to three pairs of endings. The values are those of the pair with the highest work of separation less the cost of its two cuts, which is the potential's less what the bare slabs gain in DFT.", "check_against_measurements": {"summary": "The works were compared with published values for 30 pairs. The 6 pairs of solid elements, whose values rest on estimated surface energies, were 0.27 J/m² off (root mean square), but the 24 of a metal on a carbide, nitride or boride, mostly measured as liquid drops and then raised by 28% (the median by which the solid metals' calculated surface energies exceed their liquids' measured surface tensions), were 1.3 J/m² too high on average, and their differences hardly beat predicting none (1.15 against 1.26 J/m²). The work functions of 41 faces, nearly all of elements, were 0.31 eV off, and 0.11 eV too low on average. Works between other compounds, and the distance, are unchecked. About a fifth of the library was added after this comparison: most of its magnets, ordered alloys and semimetals, every crystal of over 24 atoms, and those with Pr, Nd or a noble gas.", "properties": {"work of separation": {"bar": "missed, with an error in a change of 1.18 J/m², against a bar of 0.45 and 1.44 for predicting no change", "least_change_taken_as_resolved": "1.45 J/m²"}, "contact potential": {"bar": "missed, with an error in a change of 0.41 eV, against a bar of 0.30 and 0.82 for predicting no change", "least_change_taken_as_resolved": "0.45 eV"}}}, "warnings": ["Nothing tests how far the two crystals would react in time, or whether this interface could be grown. Other faces, endings or oxygen contents can give very different values."], "caution": "Some of these results are doubtful; see the notes after them.", "substrate": {"formula": "Nb5B6", "space_group": "Cmmm", "lattice_lengths_A": [3.152, 22.757, 3.299], "face": "(010)", "cells_in_the_ending": 1, "outer_planes_before_relaxing": "Nb, B at 0.7 Å, B at 1.8 Å, Nb at 2.5 Å", "on_the_relaxed_bare_face": "each element's outermost atom lies at a depth of 0.0 Å for Nb and 0.8 Å for B", "bare_work_function_eV": 4.08}, "film": {"formula": "LaNi2", "space_group": "Fd-3m", "lattice_lengths_A": [7.277, 7.277, 7.277], "face": "(100)", "cells_in_the_ending": 1, "outer_planes_before_relaxing": "Ni₂, La at 0.9 Å, Ni₂ at 1.8 Å, La at 2.7 Å", "on_the_relaxed_bare_face": "each element's outermost atom lies at a depth of 0.0 Å for La and 0.5 Å for Ni", "note": "The lattice lengths are the unstrained crystal's, and the bare levels the strained film's.", "bare_work_function_eV": 3.03}, "fit": "2 cells of LaNi₂(100) on 5 of Nb₅B₆(010), with [010] along [201], in 52.0 Å² and 152 atoms; the film is strained by +1.4% and −3.1% in the plane and +1.4% along its normal", "values": {"work_of_separation_J_per_m2": 3.73, "shortest_distance_across_A": 2.13, "contact_potential_eV": -1.05}, "standard_errors": {"work_of_separation_J_per_m2": 0.04, "shortest_distance_across_A": 0.01}, "definitions": {"work_of_separation_J_per_m2": "The energy to part the interface into two relaxed slabs, with the film still strained.", "shortest_distance_across_A": "The shortest distance between an atom of the substrate and one of the film.", "contact_potential_eV": "The film's work function less the substrate's, on the bare faces that join.", "standard_errors": "Rough allowances for tied endings, a field in a slab, charge in r²SCAN's bands or a semimetal's gap on the k-mesh. They aren't statistical, and leave out the method's own error."}, "search": ["the learned potential PET-MAD, with D3's dispersion, relaxed 48 placings of 6 pairs of endings, and has a work of separation of 3.87 J/m² for this one", "Nb₅B₆ ends, before relaxing and in one cell of its face, in Nb, B at 0.7 Å, B at 1.8 Å, Nb at 2.5 Å", "LaNi₂ ends, before relaxing and in one cell of its face, in Ni₂, La at 0.9 Å, Ni₂ at 1.8 Å, La at 2.7 Å"], "other_endings": ["in the same DFT with Nb₅B₆ ending in Nb, B at 0.7 Å, B at 1.7 Å, Nb at 2.6 Å, which ranks 0.08 J/m² behind: contact potential −1.04 eV and work of separation 3.64 J/m², with a bare work function of 4.07 eV for Nb₅B₆ and Ni–B nearest across (its joined cell's furthest atom, of Ni, moved 2.38 Å; less sure, for a rearranged joined cell and a rearranged bare slab)", "in the same DFT with Nb₅B₆ ending in Nb, B at 0.7 Å, B at 1.7 Å, Nb at 2.6 Å and LaNi₂ ending in La, Ni₂ at 0.9 Å, La at 1.8 Å, Ni₂ at 2.7 Å, which ranks 0.15 J/m² behind: contact potential −1.63 eV and work of separation 3.54 J/m², with a bare work function of 4.07 eV for Nb₅B₆, a bare work function of 2.44 eV for LaNi₂ and Ni–B nearest across (its joined cell's furthest atom, of Ni, moved 3.29 Å; less sure, for a rearranged joined cell, the start of a reaction or of mixing and a slab that may have changed form)", "another pair of endings ties with the first, in this ranking or in the potential's alone, so its values could have come first"], "bonding": "shortest distance across 2.13 Å (Ni–B, the film's atom first); contacts within 1.17 times their covalent radii and 0.7 Å of both atoms' shortest: Ni–B 7.7 per nm² at 2.13–2.31 Å, Ni–Nb 28.9 per nm² at 2.43–2.86 Å, La–Nb 7.7 per nm² at 2.94–3.26 Å, La–B 1.9 per nm² at 3.04 Å", "structure": {"cell_A": [[-6.303, 3.299, 0.0], [-3.152, -6.598, 0.0], [0.0, 0.0, 48.0]], "symbols": "Nb B B Nb B B Nb Nb B B Nb Nb B B Nb B B Nb Nb B B Nb Nb B B Nb B B Nb Nb B B Nb Nb B B Nb B B Nb Nb B B Nb Nb B B Nb B B Nb Nb B B Nb Nb B B Nb B B Nb Nb B B Nb Nb B B Nb B B Nb Nb B B Nb Nb B B Nb B B Nb Nb B B Nb Nb B B Nb B B Nb Nb B B Nb Nb B B Nb B B Nb Nb B B Nb La Ni Ni La Ni Ni La Ni Ni La Ni Ni La Ni Ni La Ni Ni La Ni Ni La Ni Ni La Ni Ni La Ni Ni La Ni Ni La Ni Ni La Ni Ni La Ni Ni", "substrate_atoms": 110, "positions_from_the_learned_potential_A": [[-4.73, -3.3, 6.79], [-6.31, -1.65, 7.5], [-4.73, -1.65, 8.44], [-6.31, -3.3, 9.34], [-4.73, -1.65, 10.24], [-3.15, -1.65, 11.19], [-4.73, -3.3, 11.92], [-6.3, -1.65, 13.75], [-4.73, -3.3, 14.5], [-3.15, -3.3, 15.53], [-4.73, -1.65, 16.28], [-6.3, -3.3, 18.1], [-4.73, -1.65, 18.84], [-6.3, -1.65, 19.8], [-4.73, -3.3, 20.7], [-3.15, -1.65, 21.61], [-4.73, -1.65, 22.57], [-6.3, -3.3, 23.29], [-4.74, -1.64, 25.13], [-6.3, -3.29, 25.88], [-4.75, -3.29, 26.85], [-6.36, -1.65, 27.67], [-4.73, -0.0, 6.79], [-6.31, 1.65, 7.5], [-4.73, 1.65, 8.44], [-6.31, -0.0, 9.34], [-4.73, 1.65, 10.24], [-3.15, 1.65, 11.19], [-4.73, -0.0, 11.92], [-6.3, 1.65, 13.75], [-4.73, 0.0, 14.5], [-3.15, -0.0, 15.53], [-4.73, 1.65, 16.28], [-6.3, 0.0, 18.1], [-4.73, 1.65, 18.84], [-6.3, 1.65, 19.8], [-4.73, 0.0, 20.7], [-3.15, 1.65, 21.61], [-4.73, 1.65, 22.57], [-6.3, 0.0, 23.29], [-4.72, 1.64, 25.12], [-6.3, 0.01, 25.91], [-4.73, -0.01, 26.9], [-6.27, 1.71, 27.66], [-1.58, -3.3, 6.79], [-3.15, -1.65, 7.5], [-1.58, -1.65, 8.44], [-3.16, -3.3, 9.34], [-1.58, -1.65, 10.24], [-6.31, 1.65, 11.19], [-1.58, -3.3, 11.92], [-3.15, -1.65, 13.75], [-7.88, -0.0, 14.5], [-6.3, -0.0, 15.53], [-1.58, -1.65, 16.28], [-3.15, -3.3, 18.1], [-1.58, -1.65, 18.84], [-3.15, -1.65, 19.8], [-1.58, -3.3, 20.7], [-6.3, 1.65, 21.61], [-1.58, -1.65, 22.57], [-3.15, -3.3, 23.29], [-1.57, -1.65, 25.13], [-3.16, -3.28, 25.89], [-1.58, -3.27, 26.88], [-3.18, -1.69, 27.68], [-1.58, -0.0, 6.79], [-3.15, 1.65, 7.5], [-4.73, -4.95, 8.44], [-3.16, -0.0, 9.34], [-4.73, -4.95, 10.24], [-3.15, -4.95, 11.19], [-1.58, -0.0, 11.92], [-3.15, 1.65, 13.75], [-1.58, 0.0, 14.5], [-0.0, 0.0, 15.53], [-4.73, -4.95, 16.28], [-3.15, -0.0, 18.1], [-4.73, -4.95, 18.84], [-6.3, -4.95, 19.8], [-1.58, 0.0, 20.7], [-3.15, -4.95, 21.61], [-4.73, -4.95, 22.57], [-3.15, -0.0, 23.29], [-4.72, -4.95, 25.13], [-3.16, -0.02, 25.9], [-1.57, -0.03, 26.85], [-6.24, -4.97, 27.64], [-7.88, -3.3, 6.79], [-3.15, -4.95, 7.5], [-7.88, -1.65, 8.44], [-0.0, -0.0, 9.34], [-7.88, -1.65, 10.24], [-6.31, -1.65, 11.19], [-7.88, -3.3, 11.92], [-3.15, -4.95, 13.75], [-7.88, -3.3, 14.5], [-6.3, -3.3, 15.53], [-7.88, -1.65, 16.28], [0.0, 0.0, 18.1], [-7.88, -1.65, 18.84], [-3.15, -4.95, 19.8], [-7.88, -3.3, 20.7], [-6.3, -1.65, 21.61], [-7.88, -1.65, 22.57], [-9.45, -3.3, 23.29], [-7.88, -1.63, 25.13], [-6.3, 3.29, 25.86], [-7.86, -3.3, 26.83], [-3.17, -4.94, 27.59], [-1.29, -1.23, 41.21], [-4.85, 1.71, 40.1], [-4.04, -0.86, 40.11], [-5.23, -5.35, 39.34], [-6.45, 2.48, 38.41], [-2.44, -1.63, 38.41], [-4.44, 0.43, 37.44], [-1.69, 0.02, 36.56], [-5.62, -4.11, 36.57], [-3.66, -2.05, 35.67], [-3.26, 0.84, 34.73], [-4.05, -4.93, 34.73], [-1.34, -1.05, 33.68], [-4.85, 1.61, 32.91], [-4.0, -0.82, 32.92], [-5.45, -5.32, 31.62], [-6.36, 2.24, 30.69], [-2.56, -1.72, 30.92], [-4.66, -0.01, 29.96], [-1.62, -0.12, 29.04], [-4.94, -3.28, 29.04], [-6.02, -2.88, 41.21], [-3.27, -3.24, 40.1], [-8.77, -2.51, 40.11], [-6.81, -0.4, 39.34], [-4.87, -2.47, 38.41], [-7.16, -3.28, 38.41], [-2.87, -4.52, 37.44], [-6.42, -1.63, 36.56], [-7.2, 0.84, 36.57], [-8.38, -3.7, 35.67], [-7.99, -0.81, 34.73], [-5.63, 0.01, 34.73], [-5.98, -2.97, 33.84], [-3.26, -3.32, 32.94], [-8.81, -2.48, 32.97], [-6.74, -0.33, 32.19], [-4.82, -2.51, 31.25], [-7.2, -3.41, 31.21], [-2.67, -4.78, 30.44], [-7.74, -3.5, 28.95], [-1.4, -2.91, 29.1]], "relaxed_positions_A": [[-4.73, -3.3, 6.79], [-6.31, -1.65, 7.5], [-4.73, -1.65, 8.44], [-6.31, -3.3, 9.34], [-4.73, -1.65, 10.24], [-3.15, -1.65, 11.19], [-4.73, -3.3, 11.92], [-6.3, -1.65, 13.75], [-4.73, -3.3, 14.5], [-3.15, -3.3, 15.53], [-4.73, -1.65, 16.28], [-6.3, -3.3, 18.1], [-4.73, -1.65, 18.84], [-6.3, -1.65, 19.8], [-4.73, -3.3, 20.7], [-3.15, -1.65, 21.61], [-4.73, -1.65, 22.57], [-6.31, -3.3, 23.29], [-4.74, -1.66, 25.14], [-6.31, -3.3, 25.88], [-4.76, -3.3, 26.87], [-6.38, -1.64, 27.7], [-4.73, -0.0, 6.79], [-6.31, 1.65, 7.5], [-4.73, 1.65, 8.44], [-6.31, -0.0, 9.34], [-4.73, 1.65, 10.24], [-3.15, 1.65, 11.19], [-4.73, 0.0, 11.92], [-6.3, 1.65, 13.75], [-4.73, 0.0, 14.5], [-3.15, 0.0, 15.53], [-4.73, 1.65, 16.28], [-6.3, 0.0, 18.1], [-4.73, 1.65, 18.84], [-6.3, 1.65, 19.8], [-4.73, 0.0, 20.7], [-3.15, 1.65, 21.61], [-4.73, 1.65, 22.57], [-6.31, -0.0, 23.29], [-4.72, 1.64, 25.12], [-6.31, 0.0, 25.91], [-4.74, -0.01, 26.9], [-6.27, 1.68, 27.66], [-1.58, -3.3, 6.79], [-3.15, -1.65, 7.5], [-1.58, -1.65, 8.44], [-3.16, -3.3, 9.34], [-1.58, -1.65, 10.24], [-6.31, 1.65, 11.19], [-1.58, -3.3, 11.92], [-3.15, -1.65, 13.75], [-7.88, 0.0, 14.5], [-6.3, 0.0, 15.53], [-1.58, -1.65, 16.28], [-3.15, -3.3, 18.1], [-1.58, -1.65, 18.84], [-3.15, -1.65, 19.8], [-1.58, -3.3, 20.7], [-6.3, 1.65, 21.61], [-1.58, -1.65, 22.57], [-3.16, -3.3, 23.28], [-1.57, -1.66, 25.13], [-3.16, -3.29, 25.89], [-1.59, -3.28, 26.87], [-3.18, -1.69, 27.67], [-1.58, -0.0, 6.79], [-3.15, 1.65, 7.5], [-4.73, -4.95, 8.44], [-3.16, -0.0, 9.34], [-4.73, -4.95, 10.24], [-3.15, -4.95, 11.19], [-1.58, 0.0, 11.92], [-3.15, 1.65, 13.75], [-1.58, 0.0, 14.5], [0.0, 0.0, 15.53], [-4.73, -4.95, 16.28], [-3.15, 0.0, 18.1], [-4.73, -4.95, 18.84], [-6.3, -4.95, 19.8], [-1.58, 0.0, 20.7], [-3.15, -4.95, 21.61], [-4.73, -4.95, 22.57], [-3.15, -0.0, 23.29], [-4.73, -4.96, 25.13], [-3.16, -0.03, 25.9], [-1.57, -0.03, 26.86], [-6.27, -4.99, 27.64], [-7.88, -3.3, 6.79], [-3.15, -4.95, 7.5], [-7.88, -1.65, 8.44], [-0.0, -0.0, 9.34], [-7.88, -1.65, 10.24], [-6.31, -1.65, 11.19], [-7.88, -3.3, 11.92], [-3.15, -4.95, 13.75], [-7.88, -3.3, 14.5], [-6.3, -3.3, 15.53], [-7.88, -1.65, 16.28], [0.0, 0.0, 18.1], [-7.88, -1.65, 18.84], [-3.15, -4.95, 19.8], [-7.88, -3.3, 20.7], [-6.3, -1.65, 21.61], [-7.88, -1.65, 22.57], [-9.45, -3.3, 23.29], [-7.89, -1.64, 25.12], [-6.31, 3.3, 25.87], [-7.87, -3.3, 26.83], [-3.17, -4.93, 27.62], [-1.24, -1.2, 41.27], [-4.79, 1.74, 40.16], [-3.98, -0.83, 40.17], [-5.18, -5.32, 39.4], [-6.4, 2.51, 38.47], [-2.38, -1.6, 38.47], [-4.39, 0.45, 37.5], [-1.63, 0.05, 36.62], [-5.57, -4.09, 36.63], [-3.6, -2.02, 35.73], [-3.21, 0.87, 34.79], [-4.0, -4.91, 34.79], [-1.3, -1.02, 33.74], [-4.81, 1.65, 32.95], [-3.97, -0.8, 32.98], [-5.47, -5.34, 31.61], [-6.31, 2.31, 30.82], [-2.5, -1.7, 30.99], [-4.64, -0.05, 29.94], [-1.55, -0.12, 29.08], [-4.99, -3.3, 29.08], [-5.96, -2.85, 41.27], [-3.22, -3.21, 40.16], [-8.71, -2.48, 40.17], [-6.75, -0.38, 39.4], [-4.82, -2.44, 38.47], [-7.11, -3.25, 38.47], [-2.81, -4.49, 37.5], [-6.36, -1.6, 36.62], [-7.14, 0.86, 36.63], [-8.33, -3.67, 35.73], [-7.93, -0.78, 34.79], [-5.57, 0.04, 34.79], [-5.92, -2.94, 33.86], [-3.19, -3.29, 33.0], [-8.72, -2.47, 33.02], [-6.7, -0.29, 32.19], [-4.76, -2.48, 31.3], [-7.12, -3.4, 31.19], [-2.67, -4.77, 30.52], [-7.81, -3.46, 28.95], [-1.42, -2.88, 29.14]], "largest_force_eV_per_A": 0.043}, "notes_on_the_results": {"warnings": ["The joined cell has rearranged, moving an atom of Ni in LaNi₂ by 2.4 Å, and another search could end elsewhere.", "Alone, the slab of LaNi₂ has rearranged, moving an atom of Ni by 2.6 Å, much as in the joined cell. Its bare levels are that slab's, and the work is measured against it."]}, "run_times": ["structure search with the learned potential PET-MAD and D3 (152 atoms): 393 s on 16 vCPUs (AMD EPYC).", "r²SCAN+rVV10 relaxation of a slab in our DFT code, 6 runs (42 to 152 atoms): 45 to 257 s each on 16 vCPUs (AMD EPYC, Intel Xeon).", "r²SCAN+rVV10 single point of a slab in our DFT code, 3 runs (152 atoms): 1,858 to 3,024 s each on 16 vCPUs (AMD EPYC).", "r²SCAN+rVV10 single point of a slab in our DFT code, 4 runs (42 to 110 atoms): 73 to 165 s each on 16 vCPUs (AMD EPYC).", "r²SCAN+rVV10 relaxation of a slab in our DFT code (152 atoms): 601 s on 16 vCPUs (AMD EPYC)."]}